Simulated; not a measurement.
{"formula": "Rb3VBr7", "space_group": "Cm", "property": "magnetic ground state among collinear orders", "method": {"name": "r²SCAN+U+rVV10 (U = 1 eV on V)", "program": "dft", "known_error": "On oxides and halides with a U in our tests, it told rightly whether a magnet has a net moment or is an antiferromagnet in 158 of 184, missed measured ordered moments by 0.3 μB on average, and gave an order to 10 of 11 that really have none. Its competing phases and elements may have used any of our builds. Put on one zero, their energies agreed within 0.13 meV per atom in nine of ten, but about one magnetic run in fifty ended in another state."}, "notes": ["The moments are spins alone, and a site's is that within a sphere whose radius is about 0.4 of its atom's shortest bond.", "A label such as Br4 counts that element's sites, in the structure's order.", "In our tests on five chlorides and bromides, the gap in r²SCAN with a U was up to 1.5 eV too narrow.", "A U can give moments to a compound with one d electron that really has none, as it does the metal SrVO₃, and VO₂, whose ions really pair."], "caution": "Some of these results are doubtful; see the notes after them.", "values": {"magnetic_order": "ferromagnetic", "kind_of_order_is_decided_in_this_method": false, "net_moment_μB_per_formula_unit": 1.0, "magnetisation_T": 0.03, "site_moments_μB": {"V": 1.16, "Br4": -0.05, "Br5": -0.03}, "list_of_orders": [{"order": "parallel spins", "energy_meV_per_magnetic_atom": 0}, {"order": "spins opposed in none of the V–V pairs at 6.81 Å and all at 8.76 Å", "energy_meV_per_magnetic_atom": 0.1}, {"order": "spins opposed in half of the V–V pairs at 6.81 Å and all at 8.76 Å", "energy_meV_per_magnetic_atom": 1.0}, {"order": "spins opposed in half of the V–V pairs at 6.81 Å and none at 8.76 Å", "energy_meV_per_magnetic_atom": 1.0}, {"order": "spins opposed in all of the V–V pairs at 6.81 Å and none at 8.76 Å", "energy_meV_per_magnetic_atom": 2.1}]}, "structure": {"cell": {"a": 9.245, "b": 10.011, "c": 8.765, "beta": 107.96}, "sites": [["Rb", "2a", 0, 0, 0], ["Rb", "4b", 0.0724, 0.2673, 0.5384], ["V", "2a", 0.4899, 0, 0.0543], ["Br", "2a", 0.3606, 0, 0.2772], ["Br", "2a", 0.6099, 0, 0.8366], ["Br", "2a", 0.8749, 0, 0.5949], ["Br", "4b", 0.1648, 0.3249, 0.197], ["Br", "4b", 0.3092, 0.1736, 0.9038]], "relaxed_in": "r²SCAN+U+rVV10 (U = 1 eV on V)", "starting_structure": "a calculated one from the Alexandria database"}, "ground_state": {"method": "r²SCAN+U+rVV10", "program": "dft", "energy_above_hull_meV_per_atom": 88}, "notes_on_the_results": {"notes": ["By their coarse meshes of k-points, the list's energies can be several meV off.", "The magnetic order is undecided, since the lowest states are too close to rank with confidence. One of them has opposed spins and no net moment, and the values are for another.", "This is the lowest state found from seven collinear starts. The list's distances and energies, per V, are from rougher runs with fewer k-points, on the structure relaxed from parallel spins. With the full k-points, and relaxed only where that promised a gain, the best other state lies 0.1 meV per V higher. In the rougher runs, an opposed order at +2.1 meV per V has a gap in r²SCAN+U+rVV10 that is 0.20 eV wider than parallel spins'. The list leaves out further states, from +2.1 up.", "The electrons with a U may settle in several states, and this is the lowest that a search found in this cell."]}}